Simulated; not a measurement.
{"series": "Capture at the levels of Li_Al–O_N in wurtzite AlN", "what_changes": "the charge", "about": "These values are gathered from the members' own records, and the series may have further members that aren't given here. A pair of members is compared in the methods that have both. The methods disagree on it if two put it in opposite orders, each by more than any stated margin, and it's otherwise too close to tell if one is within that margin. Signs are counted likewise. A percentage is null where the mean size is within the margin. Agreement between methods doesn't show that they're right.", "quantities": [{"quantity": "the level above the valence band, in eV", "methods_and_checks": ["DFT, in supercells of 120 to 224 sites, with the screened hybrid HSE06, r²SCAN with 1/ε∞ of exact exchange (DD-r²SCAN), the middle-range hybrid HISS and plain r²SCAN. Each has its own band edges and its own curves, along the line between the two charges' minima. A small v is a vacancy. HSE06's levels passed their lab check, missing 55 measured ones, mostly in Si, Ge and GaN, by 0.13 eV on average (10% of the gap), while HISS's and r²SCAN's failed it. HSE06's differences within a host missed by 0.14 eV, nearly their own mean size, its only three in oxides were about 0.4 eV too shallow, and no gate oxide or silicon nitride was checked."], "members": [{"member": "(+1/0)", "note": "Its own record has further notes.", "HSE06": 0.58, "DD-r²SCAN": 1.11, "HISS": 1.04, "r²SCAN": 0.17}, {"member": "(0/-1)", "HSE06": 1.23, "DD-r²SCAN": 1.76, "HISS": 1.69, "r²SCAN": 0.78}], "agreement": {"margin": 0.03, "all methods": {"on_each_member's_sign": {"agree": 2, "disagree": 0}, "on_each_pair's_order": {"disagree": 0}}, "DD-r²SCAN against HSE06": {"on_each_member's_sign": {"agree": 2, "disagree": 0}, "on_each_pair's_order": {"disagree": 0}, "mean_difference": 0.53, "mean_absolute_difference_as_percent_of_the_mean_size": 58.6, "mean_absolute_difference_in_changes_between_members_as_percent_of_their_mean_size": 0.0}, "HISS against HSE06": {"on_each_member's_sign": {"agree": 2, "disagree": 0}, "on_each_pair's_order": {"disagree": 0}, "mean_difference": 0.46, "mean_absolute_difference_as_percent_of_the_mean_size": 50.8, "mean_absolute_difference_in_changes_between_members_as_percent_of_their_mean_size": 0.0}, "r²SCAN against HSE06": {"on_each_member's_sign": {"agree": 2, "disagree": 0}, "on_each_pair's_order": {"disagree": 0}, "mean_difference": -0.43, "mean_absolute_difference_as_percent_of_the_mean_size": 47.5, "mean_absolute_difference_in_changes_between_members_as_percent_of_their_mean_size": 6.2}}}, {"quantity": "the mean of the two charges' relaxation energies, in eV", "methods_and_checks": ["DFT, in supercells of 120 to 224 sites, with the screened hybrid HSE06, r²SCAN with 1/ε∞ of exact exchange (DD-r²SCAN), the middle-range hybrid HISS and plain r²SCAN. Each has its own band edges and its own curves, along the line between the two charges' minima. A small v is a vacancy. These missed their lab check: 20 in HSE06, mostly in GaN, were too large by 0.17 eV on average (53% of their mean), as an offset and not a factor, though changes within a host were good to 28%."], "members": [{"member": "(+1/0)", "note": "Its own record has further notes. r²SCAN's rests on an extended curve.", "HSE06": 0.72, "DD-r²SCAN": 0.89, "r²SCAN": 0.5}, {"member": "(0/-1)", "HSE06": 0.82, "DD-r²SCAN": 0.93, "HISS": 1.01, "r²SCAN": 0.61}]}, {"quantity": "the classical barrier to capturing a hole, in eV, where the level is in the gap and the curves give one under 2.5", "methods_and_checks": ["DFT, in supercells of 120 to 224 sites, with the screened hybrid HSE06, r²SCAN with 1/ε∞ of exact exchange (DD-r²SCAN), the middle-range hybrid HISS and plain r²SCAN. Each has its own band edges and its own curves, along the line between the two charges' minima. A small v is a vacancy. These missed their lab check: half of 16 in HSE06 were 0.12 to 2.3 eV where the measured activation energy is under 0.09, so a high one doesn't show that the real capture is slow."], "members": [{"member": "(+1/0)", "note": "Its own record has further notes. DD-r²SCAN's and HISS's rest on an extended curve.", "HSE06": 0.0, "DD-r²SCAN": 0.02, "HISS": 0.0, "r²SCAN": 0.06}, {"member": "(0/-1)", "note": "HSE06's, DD-r²SCAN's, HISS's and r²SCAN's rest on an extended curve.", "r²SCAN": 0.06}]}]}